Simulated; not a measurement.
{"formula": "Cu2HgGeTe3S", "space_group": "Cm", "property": "plasma frequency and Fermi velocity", "method": {"name": "r²SCAN+rVV10", "program": "The DFT code and BoltzTraP2 26.3.1", "known_error": "In our tests on 28 metals, its plasma frequencies missed the measured ones by 13% in the median and were mostly too high, most of all in the magnets Fe and FeSn, at 1.7 and 2.6 times the measured."}, "notes": ["The remaining notes are on the crystal's structure and ground state.", "r²SCAN+rVV10 puts Cu's and Ag's filled d levels too high, so such a compound's gap is typically 0.6 to 1.1 eV too narrow, and can close."], "caution": "Some of these results are doubtful; see the notes after them.", "values": {"plasma_frequency_eV": null, "rms_fermi_velocity_1e5_m_per_s": null, "resistivity_times_mean_free_path_1e-16_ohm_m2": null}, "structure": {"cell": {"a": 8.453, "b": 8.495, "c": 7.092, "beta": 125.67}, "sites": [["Cu", "4b", 0, 0.2237, 0], ["Hg", "2a", 0.4859, 0, 0.4676], ["Ge", "2a", 0.0084, 0, 0.462], ["Te", "2a", 0.6251, 0, 0.1884], ["Te", "4b", 0.1319, 0.2347, 0.7537], ["S", "2a", 0.0987, 0, 0.2137]], "relaxed_in": "r²SCAN+rVV10", "starting_structure": "a calculated one from the Open Quantum Materials Database"}, "ground_state": {"method": "r²SCAN+rVV10", "program": "dft", "energy_above_hull_meV_per_atom": 36, "magnetic_order": "none"}, "notes_on_the_results": {"notes": ["BoltzTraP2 interpolated the bands from 2190 irreducible k-points. The sums over the Fermi surface are at 300 K, without spin–orbit coupling. The plasma frequency is Drude's, unscreened. All electrons are taken to have one mean free path λ, which isn't calculated. Correlations that make electrons heavier are left out. The figures below failed a check, so they are only a guide, and aren't given as values.", "The plasma frequency is 0.49 eV at 8° from the normal to the bc plane, 0.42 along b and 0.33 at 8° from c, with a root mean square of 0.42. The root-mean-square velocity is 3.29 × 10⁵ m/s.", "The resistivity times λ is 696 × 10⁻¹⁶ Ω m² at 3° from the normal to the bc plane, 1100 along b and 1800 at 3° from c, with a harmonic mean of 1000. A product of over 999 isn't given as a value, since it is only rough, and the k-mesh's noise can make it far too low.", "With under 0.02 states per eV and atom at the Fermi level the sums are unsure, since the k-meshes may miss or misjudge such small pockets of carriers."]}, "run_times": {"this_property": ["r²SCAN+rVV10 single point with band energies, 8 runs (8 atoms, 245 k-points): from 13 s (bands at 116 k-points) to 50 s (bands at 764 k-points) on 16 vCPUs (AMD EPYC), summing to 4.2 min.", "BoltzTraP2, band interpolation and Boltzmann transport, 4 runs (8 atoms, 4 bands): from 3 s (294 irreducible k-points) to 28 s (2,190 irreducible k-points) on 4 vCPUs (AMD EPYC), summing to 40 s.", "Together these used 70 vCPU-minutes."]}}